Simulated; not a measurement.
{"formula": "Hf2CrCo3", "space_group": "R-3m", "property": "orbital make-up of the electronic states", "method": {"name": "r²SCAN, with Löwdin's projections of the states", "program": "our DFT code", "known_error": "In our tests on 61 crystals, our DFT code and VASP agreed within 0.05 eV on a centre and 1 point on a share nine times in ten, but another choice of orbitals often changes a share by 10 to 60% of itself, and typically moves a centre by 0.1 eV, or by 0.3 for an early metal's d and 0.7 for a metal's p."}, "notes": ["Our DFT code projects the states on free atoms' orbitals, made orthogonal by Löwdin's method, and our own script averages over energy, so counts and shares are approximate.", "A shell's centre is the mean energy of the middle 80% of its filled states, over all its element's atoms, and its marks are the means around their 10% and 90% points. Its count includes its share of the bonds, so a formally empty shell has one too.", "Energies are from the Fermi level, and states are counted down to −12 eV, or −17 for Hf 5d and Cr 3d. A shell may have gaps between its marks, so its centre is a mean and needn't be a level. Weight in a distant band can pull a mark far out, and the centre too.", "Densities of states are of both spins, and are converged to about 5%, except beside narrow peaks and in dips. Those at the Fermi level are averaged over about 0.1 eV, so beside a steep edge they take in its tail.", "The rest of the states lies in shells that aren't named, such as most elements' outer s, or in no orbital, as between the atoms. Most metals' empty p shells aren't projected on, so their neighbours' counts and shares take in part of that weight.", "These states are calculated without spin–orbit coupling, which would split Hf 5d.", "The remaining notes are on the crystal's structure and ground state.", "r²SCAN puts the magnetic metals Cr, Fe and Co too low in energy beside many of their compounds, so one that has been made can seem unstable, most of all where that element is among its competing phases.", "r²SCAN can give a metal moments that are too large, or that the real one lacks, and can choose the wrong order."], "structure": {"cell": {"a": 4.935, "c": 12.093}, "sites": [["Hf", "6c", 0, 0, 0.375], ["Cr", "3a", 0, 0, 0], ["Co", "9d", 0.5, 0, 0.5]], "relaxed_in": "r²SCAN", "starting_structure": "a calculated one, made by putting other elements into a structure from the Materials Project or the Crystallography Open Database and relaxing it with the learned potential PET-OMat"}, "values": {"filled_shells": {"Hf 5d": {"electrons_per_atom": 3.2, "centre_eV": -2.37, "lower_mark_eV": -4.6, "upper_mark_eV": -0.6}, "Cr 3d": {"electrons_per_atom": 5.2, "centre_eV": -1.72, "lower_mark_eV": -4.0, "upper_mark_eV": -0.4}, "Co 3d": {"electrons_per_atom": 7.8, "centre_eV": -2.34, "lower_mark_eV": -3.9, "upper_mark_eV": -0.7}}, "states_at_the_fermi_level_per_eV_per_atom": 0.84, "mean_states_per_eV_per_atom_in_ranges_from_the_fermi_level": {"−1.5 to 0 eV": 1.21, "−0.3 to 0 eV": 1.22, "0 to 0.3 eV": 0.73, "0 to 1.5 eV": 0.89}, "shares_at_the_fermi_level_percent": {"Co 3d": 40, "Hf 5d": 24, "Cr 3d": 20, "the rest": 15}, "states_at_the_fermi_level_per_eV_per_atom_of_its_element": {"Hf 5d": 0.61, "Cr 3d": 1.01, "Co 3d": 0.67}}, "ground_state": {"method": "r²SCAN", "program": "our DFT code", "energy_above_hull_meV_per_atom": 121, "magnetic_order": "ferromagnetic"}, "notes_on_the_results": {"notes": ["Within 1.5 eV of the Fermi level the density of states, per eV and atom and averaged over about 0.1 eV, is highest (1.86) at the lower end of that range. Within 1.5 eV of the Fermi level it is lowest (0.69) at +0.25 eV."]}, "run_times": {"this_property": ["Our DFT code, r²SCAN single point with density of states (6 atoms, 9×9×9 k-mesh, 16×16×16 k-mesh for the density of states, spin-polarised): 42 s on 16 vCPUs (AMD EPYC)."]}}